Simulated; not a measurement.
{"material": "amorphous Zr₇₅Mo₂₅", "family": "amorphous metals", "design": {"base": "Zr", "second": "Mo", "second_percent": 25, "third": null, "third_percent": 0, "fourth": null, "fourth_percent": 0}, "nominal_atomic_percent": {"Mo": 25.0, "Zr": 75.0}, "method": "One cell of this glass, which learned potentials quenched from the melt and DFT then relaxed. One cell's values scatter about the glass's. So fast a quench leaves more disorder than a real glass has, and the composition may really crystallise or unmix. VASP then calculated the cells in r²SCAN at one k-point, without spin. A cell counts as relaxed if no force is over 0.15 eV/Å. For the moduli, our DFT code relaxed the atoms of this cell further, to a tolerance of 0.01 eV/Å, in r²SCAN at one k-point, at VASP's volume and with spin treated as in VASP. No atom moved by more than 0.15 Å. Our DFT code then relaxed the atoms again under each of six strains, at ±1%. A cell gives no moduli if an atom then moves by over 0.15 Å. One k-point is coarse for a metal, so a finer mesh could move the moduli either way. The moduli are Voigt's averages, an upper bound. Neighbours are counted within the mean of their solid-angle shells, and their means are over the atoms. The mean bond length averages each kind of bond's median. The formation energy is from the elements' crystals and molecules, whose runs had their own cutoff and k-meshes, with no correction.", "check_against_measurements": {"summary": "Against measurements on amorphous metals, this method's mean error, and its root-mean-square error in a change, were: density 3% high and 9% (31 cases); Young's modulus 9% low and 17% (58 cases, and 2 with no value). Over amorphous materials of all sorts, they were 1% high and 2% for 50 bond lengths, and 1% high and 13% for 53 coordination numbers. No formation energy or thermal conductivity was compared. Magnetisations were compared almost only for alloys rich in Fe, Co and Ni. The spins start parallel, so a dilute alloy can keep a moment here and really be no ferromagnet, as Co₄₅Y₅₅ did, with 0.12 T. Moduli for which DFT relaxed the atoms under strain, as here, weren't compared with measurements. In those that were, a learned potential proposed how the atoms shift, which relaxes them less fully, and so gives stiffer values. So this record's method is probably further below measured moduli, on average, than that comparison shows.", "properties": {"density": {"bar": "missed, with an error in a change of 9%, against a bar of 5.5% and 80% for predicting no change", "least_change_taken_as_resolved": "10%"}, "Young's modulus": {"bar": "unchecked", "least_change_taken_as_resolved": "22%"}}}, "atoms_in_the_cell": {"Mo": 25, "Zr": 75}, "density_g_per_cm3": 7.196, "youngs_modulus_gpa": 53.072, "mean_coordination": 12.6, "mean_bond_length_angstrom": 3.134, "formation_energy_ev_per_atom": 0.138, "bulk_modulus_gpa": 107.384, "shear_modulus_gpa": 18.719, "failures": [], "structure_from_the_learned_potential": {"cubic_cell_side_angstrom": 12.894, "positions_angstrom": {"Mo": [[5.147, 7.211, 3.653], [9.821, 0.777, 4.403], [4.024, 9.959, 5.135], [0.763, 9.234, 8.604], [9.277, 5.373, 12.734], [11.811, 6.562, 5.597], [7.069, 8.964, 11.046], [10.026, 9.852, 12.439], [2.705, 3.313, 12.469], [0.996, 3.525, 2.464], [5.146, 12.781, 1.568], [2.044, 12.171, 12.878], [8.234, 1.235, 2.265], [2.878, 12.789, 6.585], [4.907, 9.904, 2.761], [9.132, 1.741, 9.725], [9.792, 5.288, 6.354], [3.668, 0.032, 8.874], [11.261, 4.647, 1.253], [7.387, 8.329, 2.946], [11.671, 5.326, 11.299], [8.344, 3.449, 1.234], [3.211, 4.383, 7.46], [8.28, 7.657, 0.64], [3.169, 2.65, 4.59]], "Zr": [[7.535, 0.921, 5.742], [9.983, 2.385, 12.234], [2.639, 8.059, 3.408], [12.437, 8.92, 3.647], [9.572, 8.153, 5.479], [4.278, 12.721, 4.253], [5.649, 10.954, 10.092], [11.638, 10.074, 6.653], [0.376, 7.727, 11.006], [7.276, 3.408, 10.808], [11.789, 11.805, 3.529], [7.266, 6.233, 5.284], [11.757, 12.698, 11.321], [2.304, 6.798, 8.611], [3.25, 10.053, 7.908], [4.18, 7.261, 6.167], [0.634, 12.157, 8.4], [9.753, 6.135, 3.037], [1.553, 2.325, 7.356], [3.492, 4.876, 2.19], [11.453, 10.132, 9.933], [7.221, 0.657, 12.595], [4.783, 1.924, 6.821], [7.43, 3.7, 7.469], [10.138, 2.585, 6.989], [3.987, 8.302, 10.783], [4.395, 0.53, 11.604], [11.922, 3.748, 4.747], [5.813, 11.638, 7.019], [1.114, 7.971, 6.112], [3.867, 5.499, 11.637], [4.192, 2.887, 9.727], [1.114, 5.676, 0.194], [6.76, 5.378, 2.051], [12.044, 0.453, 6.155], [5.901, 8.554, 8.378], [9.862, 4.593, 9.533], [5.286, 5.519, 8.583], [12.546, 10.368, 0.51], [1.628, 1.154, 10.677], [12.877, 2.933, 12.587], [9.717, 9.504, 2.468], [5.396, 3.152, 0.214], [6.687, 9.303, 5.364], [9.959, 12.566, 8.147], [11.392, 7.449, 0.618], [11.892, 2.183, 9.471], [5.143, 7.658, 0.803], [7.315, 10.33, 0.551], [1.328, 4.342, 10.148], [9.681, 7.643, 10.847], [9.225, 11.193, 5.366], [8.576, 3.477, 4.276], [11.361, 7.392, 8.329], [1.902, 5.031, 5.161], [6.818, 6.349, 11.337], [0.168, 6.081, 2.978], [8.6, 9.884, 8.196], [5.067, 4.443, 5.073], [6.744, 0.799, 9.062], [1.965, 10.734, 10.764], [2.983, 1.551, 1.685], [8.718, 11.622, 10.807], [12.648, 4.804, 7.614], [5.803, 2.208, 3.111], [8.153, 6.776, 8.235], [1.354, 10.909, 5.425], [7.148, 11.733, 3.234], [11.027, 2.173, 2.454], [0.129, 0.414, 1.206], [2.142, 8.659, 0.517], [1.133, 1.164, 4.192], [4.396, 10.612, 0.005], [9.912, 12.278, 0.984], [2.252, 11.212, 2.463]]}}, "structure_relaxed_by_dft": {"cubic_cell_side_angstrom": 12.871, "positions_angstrom": {"Mo": [[4.966, 7.044, 3.624], [9.918, 0.668, 4.327], [4.016, 9.952, 5.147], [0.832, 9.275, 8.647], [9.247, 5.38, 12.634], [11.825, 6.608, 5.617], [7.001, 8.907, 11.077], [9.948, 9.849, 12.347], [2.653, 3.161, 12.51], [1.016, 3.415, 2.46], [5.216, 12.722, 1.615], [2.16, 12.179, 0.082], [8.333, 1.199, 2.286], [2.848, 12.791, 6.542], [4.918, 9.783, 2.804], [8.981, 1.809, 9.527], [9.853, 5.31, 6.229], [3.7, 0.044, 8.87], [11.165, 4.703, 1.217], [7.367, 8.341, 2.933], [11.622, 5.285, 11.189], [8.359, 3.428, 1.189], [3.251, 4.369, 7.435], [8.256, 7.653, 0.629], [2.975, 2.7, 4.636]], "Zr": [[7.597, 0.927, 5.726], [9.891, 2.376, 12.16], [2.557, 8.029, 3.416], [12.303, 8.819, 3.724], [9.503, 8.179, 5.496], [4.371, 12.679, 4.291], [5.638, 10.943, 10.14], [11.585, 10.12, 6.732], [0.368, 7.686, 10.924], [7.157, 3.36, 10.778], [11.832, 11.77, 3.521], [7.277, 6.161, 5.139], [11.754, 12.701, 11.37], [2.293, 6.671, 8.62], [3.31, 10.084, 7.928], [4.213, 7.201, 6.251], [0.688, 12.157, 8.367], [9.759, 6.281, 3.045], [1.473, 2.323, 7.318], [3.389, 4.951, 2.175], [11.461, 10.122, 9.991], [7.209, 0.692, 12.641], [4.752, 1.935, 6.763], [7.476, 3.564, 7.314], [10.242, 2.661, 6.871], [3.907, 8.315, 10.738], [4.379, 0.589, 11.723], [12.124, 3.657, 4.774], [5.856, 11.641, 7.047], [1.133, 8.099, 6.214], [3.772, 5.524, 11.428], [4.09, 2.862, 9.774], [1.094, 5.629, 0.101], [6.796, 5.401, 2.074], [12.044, 0.384, 6.191], [5.909, 8.546, 8.442], [9.753, 4.549, 9.4], [5.427, 5.39, 8.502], [12.56, 10.417, 0.613], [1.569, 1.085, 10.742], [12.689, 2.984, 12.431], [9.732, 9.541, 2.473], [5.323, 3.303, 0.245], [6.603, 9.209, 5.427], [9.8, 12.605, 8.049], [11.385, 7.535, 0.561], [11.808, 2.148, 9.379], [5.116, 7.563, 0.771], [7.335, 10.33, 0.564], [1.235, 4.249, 10.086], [9.667, 7.581, 10.764], [9.178, 11.127, 5.406], [8.645, 3.472, 4.177], [11.294, 7.438, 8.341], [1.936, 5.273, 5.232], [6.789, 6.287, 11.314], [0.154, 5.974, 2.931], [8.612, 9.842, 8.35], [4.964, 4.408, 4.943], [6.587, 0.761, 9.141], [1.955, 10.702, 10.813], [3.142, 1.59, 1.851], [8.759, 11.802, 10.779], [12.594, 4.844, 7.633], [5.937, 2.168, 3.116], [8.119, 6.747, 8.092], [1.304, 10.891, 5.41], [7.229, 11.659, 3.276], [11.07, 2.206, 2.41], [0.225, 0.622, 1.113], [2.108, 8.572, 0.477], [1.106, 1.017, 4.15], [4.395, 10.505, 0.081], [9.955, 12.285, 0.944], [2.33, 11.162, 2.518]]}}, "run_times": ["tight r²SCAN relaxation in our DFT code, 6 runs (100 atoms): 58 to 169 s each on 16 vCPUs (AMD EPYC, Intel Xeon).", "r²SCAN relaxations in our DFT code at a strain of each sign, 27 runs (100 atoms): 96 to 305 s each on 16 vCPUs (AMD EPYC, Intel Xeon)."]}